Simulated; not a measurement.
{"formula": "Cs3(BH4)(B12H12)", "space_group": "P23", "property": "effective masses", "method": {"name": "r²SCAN without spin–orbit coupling or phonons, as the bare bands' conductivity masses, averaged over each edge's carriers at 300 K", "program": "The DFT code and BoltzTraP2 26.3.1", "known_error": "Our tests don't cover masses that fail their checks, or that are from a gap under 0.1 eV."}, "notes": ["Carrier masses, by BoltzTraP2 on the DFT code's bands in r²SCAN without spin–orbit coupling, whose gap is 5.57 eV. They are averaged over the carriers in all of a band edge's valleys at 300 K, with one relaxation time. The figures in these notes are only a guide, and aren't given as values.", "Values are capped at 50 mₑ. A heavier mass is only rough, and the interpolation's noise can make it far too light.", "The remaining notes are on the crystal's structure and ground state.", "The gap in r²SCAN is typically 20 to 30% too narrow, by our tests."], "caution": "Some of these results are doubtful; see the notes after them.", "values": {"electron_mass_mₑ": null, "hole_mass_mₑ": null}, "structure": {"cell": {"a": 7.804}, "sites": [["Cs", "3c", 0, 0.5, 0.5], ["B", "1b", 0.5, 0.5, 0.5], ["B", "12j", 0, 0.1132, 0.184], ["H", "4e", 0.4089, 0.4089, 0.4089], ["H", "12j", 0, 0.1893, 0.3166]], "relaxed_in": "r²SCAN", "starting_structure": "a calculated one from the Materials Cloud three-dimensional crystals database, as copied in the data set Massive Atomic Diversity"}, "ground_state": {"method": "r²SCAN", "program": "dft", "energy_above_hull_meV_per_atom": 33, "magnetic_order": "none"}, "notes_on_the_results": {"notes": ["Electrons, whose edge lies at Γ: 0.49 mₑ in all directions. Their density-of-states mass, with all bands and valleys, is 0.49 mₑ. At the edge's own wavevector, the next band lies 0.62 eV higher. Among the states within 0.1 eV of the edge, that vertical distance falls to about 0.56 eV.", "Holes, whose edge lies at Γ: 93 mₑ in all directions. Their density-of-states mass, with all bands and valleys, is 43.6 mₑ. At the edge's own wavevector, the next band lies 0.02 eV lower. Among the states within 0.1 eV of the edge, that vertical distance falls to about 0.01 eV.", "These masses aren't settled, since they fail our usual checks: the holes' interpolated slopes are too far from the calculated ones."]}, "run_times": {"this_property": ["r²SCAN single point with band energies, 8 runs (32 atoms, 3×3×3 k-mesh): from 8 s (bands at 12 k-points) to 34 s (bands at 320 k-points) on 16 vCPUs (AMD EPYC), summing to 3.1 min.", "r²SCAN single point with band energies, 2 runs (32 atoms, 3×3×3 k-mesh): 10 s (bands at 1 k-point) and 17 s (bands at 11 k-points) on 4 vCPUs (AMD EPYC).", "BoltzTraP2, band interpolation and Boltzmann transport (32 atoms, 10 bands, 153 irreducible k-points): 5 s on 4 vCPUs (Intel Xeon).", "Together these used 52 vCPU-minutes."]}}